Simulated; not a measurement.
{"formula": "La3MnGa5O14", "space_group": "P321", "property": "surface energy and band edges", "of": {"face": "(1 0 -1 1)", "termination": "half a plane of Ga, with 2 O at 0.21 Å beneath it as cut"}, "method": {"name": "r²SCAN+U (U = 1.7 eV on Mn) on a slab, with HSE06 for the band edges that are marked so", "program": "dft", "known_error": "Magnets with a gap are untested, and on ten faces of other crystals ionisation energies were on average 0.8 eV too low in r²SCAN and 0.4 eV off in HSE06, and up to 1.7 and 1.1 too low. No slab in those tests had a U."}, "notes": ["The slab was started in the crystal's magnetic order, and no other was tried at the face.", "The band edges are the crystal's own, and leave out the face's states in the gap.", "The moments are sizes, for each element's outermost atoms, however deep those lie. Each is within a sphere whose radius is about 0.4 of its atom's shortest bond, so a change in that bond at the face changes the value by that alone.", "The cut leaves half of one plane on each side, and a face that ends in a whole plane can have very different values.", "With a U, the d or f electrons at a face may have several states, and no other was sought.", "The slab is bare and stoichiometric. A learned potential (PET-OMat) chose its cut and starting positions, from which r²SCAN+U relaxed it, with its middle held. A reconstruction may have been missed.", "The remaining notes are on the crystal's structure and ground state.", "In our tests on oxides, the gap in r²SCAN with a U missed measured ones by 0.5 eV on average, and was about as often too wide as too narrow.", "r²SCAN+U can choose the wrong magnetic order, or give one to a crystal that really has none."], "caution": "Some of these results are doubtful; see the notes after them.", "structure": {"cell": {"a": 8.22, "c": 5.08}, "sites": [["La", "3e", 0.4203, 0, 0], ["Mn", "1a", 0, 0, 0], ["Ga", "2d", "1/3", "2/3", 0.4688], ["Ga", "3f", 0.7631, 0, 0.5], ["O", "2d", "1/3", "2/3", 0.8233], ["O", "6g", 0.0773, 0.2122, 0.7702], ["O", "6g", 0.1487, 0.6942, 0.3055]], "relaxed_in": "r²SCAN+U (U = 1.7 eV on Mn)", "starting_structure": "a guess, made by putting other elements into another crystal's structure, and relaxing or resizing it with learned potentials", "slab": {"atoms": 230, "thickness_A": 20.7, "surface_cell": {"a": 8.22, "b": 17.49, "gamma": 90.0}}}, "values": {"surface_energy_J_per_m2": 1.41, "ionisation_energy_eV": 6.2, "electron_affinity_eV": 3.24, "ionisation_energy_hse06_eV": 6.9, "electron_affinity_hse06_eV": 2.71, "gap_at_face_eV": 1.27, "filled_surface_states_above_valence_top_eV": 1.07, "empty_surface_states_below_conduction_bottom_eV": 0.62, "tensile_surface_stress_averaged_over_directions_N_per_m": 0.9, "outer_atoms_move_out_from_slab_middle_A": {"Ga": -0.17}, "moment_within_spheres_of_topmost_atoms_μB": {"Mn": {"least": 2.48, "greatest": 3.24}}, "their_moment_within_spheres_in_the_crystal_μB": {"Mn": 2.67}}, "ground_state": {"method": "r²SCAN+U", "program": "dft", "energy_above_hull_meV_per_atom": 0, "magnetic_order": "antiferromagnetic"}, "notes_on_the_results": {"notes": ["Relaxing forms new Ga–O bonds of 1.80 Å in place of severed ones.", "It moves O atoms by up to 2.1 Å, so the values are of a face that has rearranged, and may no longer end as it was cut.", "The cut breaks 8.3 Ga–O (1.84 to 1.87 Å) and 8.3 La–O (2.49 to 2.85 Å) bonds per nm², besides 4.2 Ga–O (2.66 Å) contacts, for the two new faces together.", "Another cut of this face, which the learned potential puts about as low or lower, wasn't calculated to the end or failed a check."]}, "run_times": {"this_property": ["The learned potential PET-OMat, first guess at the structure, which DFT may not use (46 atoms): 12 s on 4 vCPUs (AMD EPYC).", "The learned potential PET-OMat, screening and relaxations of candidate slabs, 6 runs: from 11 s (at most 96 atoms) to 16 min (at most 200 atoms, 5 faces) on 16 vCPUs, summing to 39 min.", "r²SCAN+U relaxation in a fixed cell, 6 runs (spin-polarised, cell with vacuum): from 77 s (138 atoms, 2 k-points, 6 steps) to 15 min (230 atoms, 2 k-points, 8 steps) on 16 vCPUs, summing to 24 min.", "r²SCAN+U single point, 13 runs (spin-polarised): from 38 s (46 atoms, 36 k-points) to 28 min (230 atoms, 6 k-points, cell with vacuum) on 16 vCPUs, summing to 71 min.", "r²SCAN+U single point, 3 runs (spin-polarised): from 4.1 min (46 atoms, 448 k-points) to 89 min (230 atoms, 28 k-points, cell with vacuum) on 32 vCPUs (Intel Xeon), summing to 2.1 h.", "r²SCAN+U single point with band energies, 4 runs (spin-polarised): from 20 s (46 atoms, 18 k-points, bands at 1 k-point) to 32 min (230 atoms, 6 k-points, bands at 14 k-points, cell with vacuum) on 16 vCPUs (Intel Xeon), summing to 75 min.", "HSE06 single point with band energies (46 atoms, 18 k-points, bands at 1 k-point, spin-polarised): 1.7 min on 32 vCPUs (Intel Xeon).", "HSE06 single point, 2 runs (spin-polarised, cell with vacuum): 11 min (92 atoms, 4 k-points) and 17 min (138 atoms, 2 k-points) on 16 vCPUs (Intel Xeon).", "Together these used 130 vCPU-hours.", "These runs were for 5 cuts of its faces together."]}}